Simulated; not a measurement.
{"formula": "Ba4Zn3In", "space_group": "I4/mmm", "property": "optical response and colour of a metal", "method": {"name": "r²SCAN", "program": "dft", "known_error": "In our tests on 21 metals, its reflectance near 633 nm missed the measured one by 4 percentage points in the median, but by 19 to 28 in copper, TiN and AuAl₂, and in an earlier test by 38 in VN."}, "notes": ["The spectrum is that of independent particles, without local fields or spin–orbit coupling. The free electrons' damping isn't calculated, but taken as 0.1 eV. The transitions between bands are smeared by 0.1 eV, and their lifetimes, which would smooth peaks and dips, are left out.", "A reflectance is a flat surface's at normal incidence, and the colour is that of its mirror reflection in daylight. They and ε are means over polarisations. The film is free-standing and has that mean ε, and the sunlight is AM1.5G. The sphere is far smaller than the wavelength, and a value for a range is a mean over photon energy. The dip is the lowest clear local minimum from 390 to 750 nm, and its place is only rough.", "The lowest plasmon is taken as the first energy at which ε₁ rises through zero with an ε₂ under 2, or under 5 if that zero is sharp. The strongest peak of energy loss can lie far higher."], "structure": {"cell": {"a": 5.852, "c": 16.514}, "sites": [["Ba", "8g", 0, 0.5, 0.1276], ["Zn", "2a", 0, 0, 0], ["Zn", "4e", 0, 0, 0.2507], ["In", "2b", 0, 0, 0.5]], "relaxed_in": "r²SCAN", "starting_structure": "a calculated one from the Alexandria database"}, "values": {"unscreened_plasma_energy_of_free_electrons_eV": 3.67, "polarisation_of_plasmon_and_onset": "none, as they are those of the mean ε", "lowest_plasmon_eV": 3.56, "interband_onset_eV": null, "width_of_clear_window_above_plasmon_eV": 0.0, "reflectance_percent": {"450 nm": 66, "550 nm": 61, "633 nm": 60, "650 nm": 59}, "permittivity_at_633_nm": {"ε1": -7.1, "ε2": 14}, "dip_in_reflectance": {"wavelength_nm": 400, "reflectance_percent": 49}, "interband_ε2": {"0.5 eV": 57, "0.75 eV": 34, "1 eV": 25, "1.25 eV": 19, "1.5 eV": 13, "2 eV": 13, "3 eV": 3.4, "5 eV": 3.0}, "plasmonic_quality_−ε1/ε2_at_633_nm": 0.5, "colour_CIELAB": {"L*": 83, "a*": 0, "b*": -3, "C*": 3}, "sunlight_absorbed_by_an_opaque_piece_percent": 36, "daylight_through_a_10_nm_film_percent": 35, "width_of_hyperbolic_range_eV": 0.0, "absorption_of_a_small_sphere_in_water_um2_per_um3": {"400 to 700 nm": 36, "700 to 1350 nm": 7.5}, "mean_interband_ε2_from_800_to_2500_nm": 27}, "ground_state": {"method": "r²SCAN", "program": "dft", "energy_above_hull_meV_per_atom": 51, "magnetic_order": "none"}, "notes_on_the_results": {"notes": ["The free electrons' plasma energy is 3.67 eV (3.7 across c and 3.6 along c). With the transitions between bands, the lowest plasmon lies at 3.56 eV, where the mean ε₁ rises through zero and ε₂, with the free electrons' part, is 2.6. With such a loss a zero counts only if its width is under a fifth of its energy, and this one's is 0.58 eV. By axis, the lowest plasmons are: 3.55 eV across c and 3.57 eV along c.", "Up to 8 eV, the mean ε₂ of the transitions between bands has a local peak of 6.9 at 4.2 eV. It is already over 1 at 0.3 eV, the lowest energy that is looked at, so no onset is given. It is over 1 at the plasmon, so no clear window, in which it would stay under 1, opens there.", "Between 0.5 and 5 eV, a small sphere of it in water absorbs with its most prominent peak at 3.32 eV, where its cross-section for each volume is 122 μm² per μm³ and ε is −2.6 + 2.6i. By 5 eV that cross-section has risen further, to 151. The sphere's plasmon needs ε₁ near −3.5 and a small ε₂."]}, "run_times": {"this_property": ["r²SCAN single point with independent-particle optics (8 atoms, 243 k-points, 95 empty bands): 21 min on 4 vCPUs (AMD EPYC)."]}}